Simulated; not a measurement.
{"formula": "MnCu3", "space_group": "Pm-3m", "property": "lattice thermal conductivity", "of": {"temperature_K": 300}, "method": {"name": "the phonons' Boltzmann equation with three-phonon, four-phonon and isotope scattering but none by electrons or spins, and wave-like tunnelling between branches, on forces from r²SCAN", "program": "The DFT code, phono3py 4.13 and FourPhonon 1.3, with our own scripts for the force constants", "known_error": "In our test on six metals, against the lattice's part in published calculations that have the electrons' scattering, three came within 15% and three were about 2 to 4 times too high, and four carbides and nitrides that we checked for their high values were 4 to 9 times too high."}, "notes": ["The conductivity is the ordered model's. Scattering by disorder is left out, so the disordered alloy's may be several times lower, above all where it mixes unlike masses.", "The conductivity is a mean over directions, for the perfect lattice as it is at 0 K, whether or not that survives to this temperature.", "The force constants were fitted to the forces in 54 randomly displaced supercells, without the long-range forces of Born charges, which need a gap.", "In r²SCAN the crystal has no gap, or one of under 0.1 eV. Heat that electrons carry, which is most of a good metal's, is left out, and so is their scattering of phonons. In our test, InAs, InSb and black phosphorus, whose calculated gaps are under 0.1 eV, came within 13% of their measured conductivities. Cu, TiC and θ-TaN came within 15% of the lattice's part in published calculations that have that scattering, but W was 4 times as high. Al was about 2 to 3.5 times as high as published even without it. TiN, HfN, TaC and NbC, which were checked for their high values, were 4 to 9 times as high as published lattice parts.", "The strongest bonds set the cubic forces' share, which says little of a loosely held atom.", "The carriers' medians are weighted by the heat that each mode carries, and that of the free path needn't be the product of the other two. These medians follow whichever modes still carry the heat, so more scattering can raise them.", "Branches are counted from the lowest at each wavevector.", "The phonons' mesh has 3,375 wavevectors, and a listed mode's share of the heat is that of all its equivalent wavevectors together. The modes nearest Γ also stand for the longer waves that the mesh misses, so their shares, and those of the lowest frequencies, depend on the mesh.", "Tunnelling between branches is in the conductivity, and is left out of the shares of the heat and of the medians. Tunnelling isn't calculated again for any figure in grains, with one isotope or without four-phonon scattering.", "The grains' walls are taken to scatter every phonon.", "The heat capacity and the diffusivity too are the vibrations' alone.", "The supercells' electrons are smeared by 0.2 eV, which weakens any anomaly that comes from the Fermi surface.", "Wavevectors q are in the reciprocal axes of the conventional cell.", "The remaining notes are on the crystal's structure and ground state.", "r²SCAN can give a metal moments that are too large, or that the real one lacks, and can choose the wrong order."], "caution": "Some of these results are doubtful; see the notes after them.", "values": {"conductivity_W_per_m_K": 6.5, "isotopically_pure_conductivity_W_per_m_K": 6.6, "conductivity_in_100_nm_grains_W_per_m_K": 5.6, "lattice_thermal_diffusivity_mm2_per_s": 2.1, "isochoric_heat_capacity_MJ_per_m3_K": 3.16, "heat_carriers": {"median_free_path_nm": 6.6, "median_speed_km_per_s": 2.4, "median_lifetime_ps": 3.0, "percent_of_heat_capacity_that_carries_half_the_heat": 5.3}, "frequency_below_which_heat_is_carried_cm-1": {"50%": 103, "90%": 165}, "percent_of_heat_by_frequency_cm-1": {"0 to 20": 3, "20 to 40": 10, "40 to 60": 14, "60 to 80": 12, "80 to 100": 10, "100 to 120": 13, "120 to 140": 15, "140 to 160": 11, "160 to 180": 7, "180 to 200": 1, "over 200": 4}, "percent_of_heat_by_branch": {"1": 20, "2": 19, "3": 31, "4": 7, "5": 6, "6": 3, "7 to 12": 14}, "modes_that_carry_the_most_heat": [{"branch": 3, "at": "q = (1/15, 0, 0)", "equivalent_wavevectors": 6, "frequency_cm-1": 27, "speed_km_per_s": 4.4, "lifetime_ps": 48, "percent_of_heat": 4.1}, {"branch": 3, "at": "q = (1/15, 1/15, 0)", "equivalent_wavevectors": 12, "frequency_cm-1": 43, "speed_km_per_s": 5.0, "lifetime_ps": 16, "percent_of_heat": 3.0}, {"branch": 3, "at": "q = (2/15, 1/15, 0)", "equivalent_wavevectors": 24, "frequency_cm-1": 65, "speed_km_per_s": 4.7, "lifetime_ps": 8.1, "percent_of_heat": 2.1}, {"branch": 1, "at": "q = (2/15, 1/15, 0)", "equivalent_wavevectors": 24, "frequency_cm-1": 30, "speed_km_per_s": 3.2, "lifetime_ps": 13, "percent_of_heat": 1.6}, {"branch": 2, "at": "q = (1/15, 1/15, 0)", "equivalent_wavevectors": 12, "frequency_cm-1": 27, "speed_km_per_s": 3.1, "lifetime_ps": 18, "percent_of_heat": 1.3}, {"branch": 3, "at": "q = (1/5, 2/15, 1/15)", "equivalent_wavevectors": 48, "frequency_cm-1": 108, "speed_km_per_s": 4.1, "lifetime_ps": 3.6, "percent_of_heat": 1.2}, {"branch": 3, "at": "q = (1/15, 1/15, 1/15)", "equivalent_wavevectors": 8, "frequency_cm-1": 55, "speed_km_per_s": 5.1, "lifetime_ps": 10, "percent_of_heat": 1.2}, {"branch": 2, "at": "q = (1/15, 0, 0)", "equivalent_wavevectors": 6, "frequency_cm-1": 19, "speed_km_per_s": 3.1, "lifetime_ps": 28, "percent_of_heat": 1.1}], "heat_capacity_weighted_anharmonic_linewidth_percent_of_frequency": 1.9, "cubic_forces_at_classical_thermal_displacements_percent_of_harmonic": 18, "four_phonon_percent_of_heat_carrying_phonons_scattering": 14, "tunnelling_percent_of_conductivity": 3}, "structure": {"cell": {"a": 3.673}, "sites": [["Mn", "1a", 0, 0, 0], ["Cu", "3c", 0, 0.5, 0.5]], "relaxed_in": "r²SCAN", "starting_structure": "an ordered model of a disordered alloy, made by putting other elements into a structure from the Materials Project or the Crystallography Open Database and relaxing it with the learned potential PET-OMat"}, "ground_state": {"method": "r²SCAN", "program": "dft", "energy_above_hull_meV_per_atom": 51, "magnetic_order": "antiferromagnetic"}, "notes_on_the_results": {"notes": ["The forces are those of the antiferromagnetic state that was calculated, at 0 K. Its spins then have less symmetry than the crystal, so the fit averages the force constants over their domains, and misses the harmonic forces by 1.6%. Heat that the spins carry is left out, and so is their scattering of phonons. That scattering would lower the lattice's part, above all where the spins are disordered.", "The conductivity would be 19% higher without four-phonon scattering, and 4% lower in the relaxation-time approximation.", "Our own correction for the longest sound waves, which phono3py's mesh samples poorly, gives 5% of the conductivity.", "A separate calculation of its harmonic spectrum, by frozen waves, found no imaginary mode at its own wavevectors.", "The remaining notes are on the crystal's structure and ground state.", "Another structure of this formula, one from the Materials Project in space group P6_3/mmc, lies 16 meV per atom below the crystal.", "In its magnetic order, a distortion strains the crystal by up to 1.4%, which is averaged out in the structure that is given."]}, "run_times": {"this_property": ["Drawing of randomly displaced supercells: 1 s on 4 vCPUs (AMD EPYC).", "r²SCAN single point, 58 runs (spin-polarised): from 25 s (24 atoms, 63 k-points) to 3.8 min (40 atoms, 42 k-points) on 16 vCPUs, summing to 63 min.", "phono3py and FourPhonon, phonon Boltzmann transport with three-phonon scattering and randomly sampled four-phonon processes, after a fit of force constants to given forces (4 atoms, 3,375 three-phonon q-points): 70 s on 16 vCPUs (Intel Xeon).", "Together these used 17 vCPU-hours."]}}